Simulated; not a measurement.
{"formula": "MgCd2Te3", "space_group": "Cc", "property": "point defect", "of": {"defect": "Mg vacancy"}, "method": {"name": "HSE06 supercell at one k-point, with the atoms held where r²SCAN+rVV10 left them after a search in PBEsol, and corrected for its size", "program": "VASP 6.6.1, with our DFT code for the band gap and the permittivities, and pydefect 0.10.1 for the correction", "known_error": "This sort of defect wasn't checked systematically, but donors' levels deeper than 0.1 eV were 0.3 eV from measured ones on average, and anion vacancies' 0.5 eV; it binds localised holes less deeply than our study in r²SCAN, by up to 2 eV in the widest gaps."}, "notes": ["Charges from +4 to −2 were calculated, in a supercell of 48 atoms whose images lie 12.1 Å apart. There, at one mean-value k-point, away from Γ, VASP relaxed 39 defect structures with PBEsol, and then, with r²SCAN+rVV10, the best at each charge that the defect held. A relaxation stops, often at its first step in the second functional, once it is predicted to gain under 4 meV more in the first or 8 meV in the second, and that gain is counted. One that runs out of steps may have up to 50 meV left. The size correction (after Kumagai and Oba) uses a static permittivity of 9.1 to 9.2 by axis.", "At a charge of 0 or above, the vacancy's holes can bond the anions around it in many ways. So further starting structures brought those anions together, or moved one towards the empty site. The most promising new structures, if any, were also relaxed in r²SCAN+rVV10, and count where it finds them clearly lower. A still lower one isn't ruled out.", "The remaining notes are on the crystal's structure and ground state.", "The gap in r²SCAN+rVV10 is typically 20 to 30% too narrow, by our tests.", "With spin–orbit coupling a gap in r²SCAN+rVV10 is usually too narrow, so it needn't be nearer the real one than the gap without."], "caution": "Some of these results are doubtful; see the notes after them.", "structure": {"cell": {"a": 7.946, "b": 13.766, "c": 7.953, "beta": 109.47}, "sites": [["Mg", "4a", 0, 0.0829, 0], ["Cd", "4a", 0.0007, 0.2493, 0.5018], ["Cd", "4a", 0.0013, 0.4166, 0.0012], ["Te", "4a", 0.3715, 0.0836, 0.1244], ["Te", "4a", 0.3776, 0.2522, 0.6251], ["Te", "4a", 0.3784, 0.4189, 0.1291]], "relaxed_in": "r²SCAN+rVV10", "starting_structure": "a calculated one from the Alexandria database"}, "values": {"host_band_gap_eV": 2.15, "stable_charges": [2, 0, -2], "further_charges_may_be_stable": true, "transition_levels": [{"charges": "+2/0", "above_valence_band_eV": 0.41, "below_conduction_band_eV": 1.74}, {"charges": "0/-2", "above_valence_band_eV": 0.78, "below_conduction_band_eV": 1.37}]}, "ground_state": {"method": "r²SCAN+rVV10", "program": "our DFT code", "energy_above_hull_meV_per_atom": 2, "magnetic_order": "none"}, "notes_on_the_results": {"notes": ["VASP then ran HSE06 on five of the defect's structures and on the perfect cell, with the atoms held. Those are the states that were stable in r²SCAN or might become so, and the hybrid hasn't tested any other charge. The valence-band top is the perfect cell's highest level, moved by r²SCAN's step from its k-point to the true top, and the gap of 2.1 eV is HSE06's by our DFT code. These values leave out spin–orbit coupling, which narrows the ground state's gap by 0.26 eV.", "As the Fermi level rises through the gap, the defect's charge goes from +2 to 0, then −2. (+2/0) lies 0.41 eV above the valence-band top and 1.74 eV below the conduction-band bottom. It takes more than one electron at once, and there the charge +1 lies at most 0.41 eV higher (which is what a free hole adds to the charge of 0), so the size of any negative U isn't known. (0/−2) lies 0.78 eV above the valence-band top and 1.37 eV below the conduction-band bottom. It takes more than one electron at once, but there the charge −1 lies 0.01 eV higher, so near that a negative U isn't shown.", "Counting from the valence-band top, the study from r²SCAN+rVV10's energies, in the same gap, has (+2/0) at 0.26 eV; (0/−1) unsettled at 0.31 eV; (−1/−2) at 0.99 eV. That study's energy at a charge of −1 isn't plain r²SCAN's, whose self-interaction tends to spread a carrier. The trapped hole's energy is taken from its orbital, as calculated in the same structure without that carrier.", "At a charge of −2, its 4 nearest Te (at first 2.78 Å away) move about 0.3 Å inwards. At a charge of 0, its 4 nearest Te (at first 2.78 Å away) move by 0.3 to 0.6 Å inwards, and two Te have formed a bond of 2.85 Å. At a charge of +2, one Te atom nearby moves 3.4 Å, into the empty site, and then has 3 Te at 2.96 Å.", "With self-interaction taken out, the study in r²SCAN traps a hole 0.99 eV from the valence-band top, at a charge of −1. Methods can differ by half an eV or more on such a carrier, even on one structure.", "At a charge of +2 it has in effect become Te on Mg's site beside a vacancy of Te. No barrier to that change was calculated, so a plain vacancy may persist, with other levels. Only the nearest neighbours are listed, so longer bonds may be left out."]}, "run_times": {"this_property": ["Our DFT code, r²SCAN single point, 2 runs (12 atoms): 16 s (3×3×3 k-mesh) and 43 s (96 k-points) on 4 vCPUs (Intel Xeon 6975P-C).", "Our DFT code, r²SCAN single point with band energies, 3 runs (12 atoms): from 18 s (3×3×3 k-mesh, bands at 5 k-points) to 40 s (3×3×3 k-mesh, bands at 80 k-points) on 4 vCPUs, summing to 88 s.", "Our DFT code, HSE06 single point (12 atoms, 3×3×3 k-mesh): 2.4 min on 16 vCPUs (AMD EPYC).", "Our DFT code, r²SCAN DFPT Γ-point phonons, permittivity and Born charges with their ground state (12 atoms, 36 k-points, 180-point k-mesh for the density and further k-points of its own for the field's response): 11 s on one H100 GPU.", "pydefect, finite-size charge corrections, 46 runs: 2 to 4 s each on 4 vCPUs (AMD EPYC), summing to 1.8 min.", "Its runs, timed or not, include those on the perfect crystal, and the semilocal search for the defect's structures."]}}